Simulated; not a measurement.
{"formula": "KZn4(BO3)3", "space_group": "P2/c", "property": "the gap in a hybrid made for molecules, with unscreened exchange at long range", "method": {"name": "a long-range corrected hybrid, starting from the crystal as relaxed in r²SCAN", "program": "dft", "settings": {"hybrid": "CAM-B3LYP"}, "run_in": "CAM-B3LYP", "as_run": ["The DFT code calculated the crystal as relaxed in r²SCAN, with no atom moved, in CAM-B3LYP, which has 19% exact exchange at short range and 65% at long range, with parameters fitted to molecules."], "in_general": "CAM-B3LYP (Yanai et al., 2004) and LC-ωPBE (Vydrov and Scuseria, 2006) lack a crystal's screening. Spin–orbit coupling and zero-point motion are left out. Allowing for those, in our tests CAM-B3LYP's gaps were 1 to 3 eV too wide in semiconductors and main-group oxides, and LC-ωPBE's 4 to 5, reaching 5 and 7 with partly filled d shells. CAM-B3LYP was within about 1 eV in alkali halides and alkaline-earth fluorides. The DFT code gives the levels and the moments. Our own scripts find the band edges, taking levels between the k-mesh's points from a like hybrid of shorter range."}, "notes": ["The DFT code calculated the crystal as relaxed in r²SCAN, with no atom moved, in CAM-B3LYP, which has 19% exact exchange at short range and 65% at long range, with parameters fitted to molecules."], "structure": {"cell": {"a": 6.891, "b": 4.99, "c": 12.508, "beta": 92.81}, "sites": [["K", "2e", 0, 0.2012, 0.25], ["Zn", "4g", 0.208, 0.337, 0.5601], ["Zn", "4g", 0.4881, 0.1515, 0.1231], ["B", "2f", 0.5, 0.6557, 0.25], ["B", "4g", 0.1868, 0.1507, 0.9502], ["O", "2f", 0.5, 0.3793, 0.25], ["O", "4g", 0.039, 0.2497, 0.8882], ["O", "4g", 0.2576, 0.1091, 0.4337], ["O", "4g", 0.2742, 0.2943, 0.0347], ["O", "4g", 0.4072, 0.2066, 0.6674]], "relaxed_in": "r²SCAN", "starting_structure": "a measured one from the Crystallography Open Database"}, "values": {"band_gap_by_CAM-B3LYP_in_eV": 7.95}, "notes_on_the_results": {"notes": ["Band gap (CAM-B3LYP): 7.95 eV, indirect, from the zone-boundary point k = (0.5, 0.5, 0) to Γ. The least direct gap is 7.98 eV, at Γ. r²SCAN's own gap is 3.43 eV, from the zone-boundary point k = (0.5, 0.5, −0.5) to Γ, and its least direct gap is 3.45 eV. Here k is in the reciprocal axes of the conventional cell."]}, "run_times": {"this_calculation": ["CAM-B3LYP single point (34 atoms, 18 k-points): 82 s on 16 vCPUs (AMD EPYC).", "The DFT code, double-range-separated hybrid single point with band energies (34 atoms, 18 k-points, bands at 6 k-points): 5.4 min on 16 vCPUs (Intel Xeon).", "Together these used 1.8 vCPU-hours."]}}